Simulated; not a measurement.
{"formula": "TiNbFeCo", "space_group": "F-43m", "property": "magnetocrystalline anisotropy and orbital moments", "method": {"name": "r²SCAN with spin–orbit coupling, by second variation with a local stand-in for r²SCAN's exchange–correlation kernel in the spins' response", "program": "dft", "known_error": "We haven't tested its orbital moments against measurements."}, "notes": ["Orbital moments are means over a site's atoms, within atomic spheres, in second variation, and positive where parallel to the atom's spin.", "The finest k-mesh has 729 points, with 44 empty bands and a smearing of 0.1 eV.", "The remaining notes are on the crystal's structure and ground state.", "r²SCAN puts the magnetic metals Cr, Fe and Co too low in energy beside many of their compounds, so one that has been made can seem unstable, most of all where that element is among its competing phases.", "r²SCAN can give a metal moments that are too large, or that the real one lacks, and can choose the wrong order."], "structure": {"cell": {"a": 6.063}, "sites": [["Ti", "4a", 0, 0, 0], ["Nb", "4b", 0.5, 0.5, 0.5], ["Fe", "4c", 0.25, 0.25, 0.25], ["Co", "4d", 0.75, 0.75, 0.75]], "relaxed_in": "r²SCAN", "starting_structure": "a calculated one from the Alexandria database"}, "values": {"anisotropy_constant_MJ_per_m3": null, "spin_magnetisation_T": 0.38, "orbital_moments_μB": {"spins along a": {"Ti": -0.018, "Nb": 0.005, "Fe": 0.02, "Co": 0.049}}}, "ground_state": {"method": "r²SCAN", "program": "dft", "energy_above_hull_meV_per_atom": 63, "magnetic_order": "ferromagnetic"}, "notes_on_the_results": {"notes": ["Spin–orbit coupling is added to the collinear state by second variation. In r²SCAN the spin moments within atomic spheres are Ti −0.46, Nb −0.20, Fe 1.54, Co 1.48 μB.", "The crystal and its order are cubic, so to second order in the coupling no direction is favoured. The fourth-order constant that is left isn't calculated. In a metal it is usually some hundredths of a MJ/m³, but can be much more where an atom has a large orbital moment."]}, "run_times": {"this_property": ["r²SCAN single point with force-theorem magnetic anisotropy (4 atoms, 9×9×9 k-mesh, spin-polarised): 41 s on 4 vCPUs (Intel Xeon)."]}}